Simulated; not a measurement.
{"formula": "CrPSe3S", "space_group": "C2/m", "property": "electronic permittivity and Born charges", "method": {"name": "HSE06 perturbation theory, with the ions held, on the structure from r²SCAN+rVV10, in its magnetic order", "program": "dft", "known_error": "In our tests of HSE06 on 15 magnetic insulators, beside four in which it gave no value or didn't finish, the electronic permittivity was typically 6% from the measured one, and no crystal's mean error was much over 10%, except in two compounds of Eu, whose values were 20 and 51% too high, but no tested crystal was made of layers or chains."}, "notes": ["The indices and the reflectance, at normal incidence, hold well below the gap and above the vibrations, and the polarisability is by Clausius and Mossotti's relation. A single permittivity is a mean over directions, and the single index and the reflectance follow from the mean electronic permittivity. The principal indices are listed lowest first, and the birefringence is their spread.", "Tensors have x along a and y in the plane of a and b, and a Born tensor is that of the atom at its site's listed position, with a row for each direction of the field. An element's sites are numbered in the structure's order.", "The structure's stability wasn't tested in HSE06.", "The remaining notes are on the crystal's structure and ground state.", "Without a U, the gap in r²SCAN+rVV10 of a compound with moments on an open d shell can be several times too narrow.", "r²SCAN+rVV10 can choose the wrong magnetic order, or give one to a crystal that really has none."], "caution": "Some of these results are doubtful; see the notes after them.", "values": {"electronic_permittivity": 7.56, "refractive_index": 2.75, "principal_refractive_indices": [2.306, 2.871, 3.022], "birefringence": 0.716, "reflectance_below_the_gap": 0.218, "electronic_polarisability_Å3_per_formula_unit": 22.1, "electronic_permittivity_tensor": [[9.11, 0, -0.32], [0, 8.24, 0], [-0.32, 0, 5.34]], "born_charges_e": [{"site": "Cr", "mean": 1.82, "tensor": [[1.94, 0, 0.05], [0, 2.66, 0], [-0.4, 0, 0.87]]}, {"site": "P", "mean": 2.34, "tensor": [[4.07, 0, -0.61], [0, 2.31, 0], [-0.14, 0, 0.65]]}, {"site": "Se1", "mean": -0.21, "tensor": [[-0.11, 0, 0.15], [0, -0.66, 0], [0.28, 0, 0.13]]}, {"site": "Se2", "mean": -1.07, "tensor": [[-1.33, -0.21, 0.48], [-0.31, -1.27, -0.21], [0.25, -0.14, -0.6]]}, {"site": "S", "mean": -1.82, "tensor": [[-3.23, 0, -0.54], [0, -1.77, 0], [-0.24, 0, -0.46]]}]}, "structure": {"cell": {"a": 11.249, "b": 7.478, "c": 6.41, "beta": 92.38}, "sites": [["Cr", "4g", 0, 0.2486, 0], ["P", "4i", 0.2905, 0, 0.1606], ["Se", "4i", 0.3721, 0, 0.8448], ["Se", "8j", 0.1341, 0.2581, 0.696], ["S", "4i", 0.1052, 0, 0.1846]], "relaxed_in": "r²SCAN+rVV10", "starting_structure": "a calculated one from the Open Quantum Materials Database"}, "ground_state": {"method": "r²SCAN+rVV10", "program": "dft", "energy_above_hull_meV_per_atom": 12, "magnetic_order": "antiferromagnetic"}, "notes_on_the_results": {"notes": ["Light that passes straight through the layers has indices of 2.871 and 3.015, which differ by 0.144.", "Where the gap without exact exchange is narrow or closed, as it is here, HSE06's electronic permittivity can be far off."]}, "run_times": {"this_property": ["HSE06 single point (24 atoms, 18 k-points, spin-polarised): 1.9 min on 16 vCPUs (Intel Xeon).", "HSE06 DFPT permittivity and Born charges with their ground state (24 atoms, 18 k-points, further k-points of its own for the field's response, spin-polarised): 27 min on 32 vCPUs (Intel Xeon).", "Together these used 15 vCPU-hours."]}}